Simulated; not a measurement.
{"material": "amorphous SiO₂/largely crystalline HfO₂ with an oxide layer of 75% Rb and 25% Ta", "family": "dipole layers between amorphous silica and largely crystalline hafnia", "design": {"dopant": "Ta", "codopant": "Rb", "share": 75}, "added_cations_1e14_per_cm2": {"Rb": 5.44, "Ta": 1.81}, "method": "Learned potentials made this structure. NEP89 quenched the two films, and PET-MAD relaxed them, and then, with every mass set to 25 u, melted the middle of the stack at 5000 K, held it at 3200 K for 4.5 ps, cooled it to 1400 K in 9 ps and then to 100 K, and relaxed it. r²SCAN at 500 eV (PAW, Γ point, dipole correction) then relaxed it for up to 12 steps, towards 0.12 eV/Å. Atoms tagged 0 stayed where the potentials put them, and those tagged 2 moved as one body. The undoped stacks' and crystalline oxides' values were calculated beforehand in the DFT code, with the same PAW files. A threshold shift is the vacuum step of a blank, which is the same stack with a layer of HfO₂, less this stack's.", "check_against_measurements": "This method missed its check: for six elements, differences between mean shifts were 0.32 V off, where 0.25 was allowed and predicting no change gives 0.44. That supports a large change's direction, and not its size. The other quantities are unchecked. No measured shift was compared for Rb.", "limits": "There is no silicon channel, gate metal or fixed charge, and the layer was put at the interface by hand. The potentials have no explicit long-range electrostatics. PET-MAD's energies favour large dipoles more than r²SCAN's do, so it probably exaggerates differences between layers. The slab's free faces can set its gap. The melt's height is fixed by an assumed volume for each oxide, which the added thickness mostly repeats.", "note": "This is one small glass. Its step scatters from glass to glass by 0.6 to 1.2 V, depending on the layer, so only the mean of many is a prediction. A state's shares are as the DFT code divides it among the atoms, and another division would give other shares.", "zero_of_the_shifts": "The blank only adds HfO₂ to HfO₂, which should shift nothing, yet its vacuum step lies 0.26 ± 0.05 V from that of the stack with no layer, for an unknown cause. So the zero of these shifts is unsure by about that much, and those from the blank were mostly more negative than the measured ones.", "threshold_shift_of_all_cells_V": {"mean": -1.514, "standard_error": 0.102, "cells": 122, "mean_from_the_stack_with_no_layer": -1.242}, "r2SCAN": {"vacuum_step_hafnia_less_silica_eV": -0.677, "slab_gap_eV": 3.342, "highest_filled_state_shares": {"O": 0.92, "Si": 0.06, "Hf": 0.0, "Rb": 0.02, "Ta": 0.0}, "lowest_empty_state_shares": {"O": 0.34, "Si": 0.02, "Hf": 0.08, "Rb": 0.01, "Ta": 0.56}, "threshold_shift_V": -0.291, "largest_force_left_eV_per_angstrom": 2.108, "dopants": {"Rb": {"effective_coordination_number": 5.98, "oxygen_bond_angstrom": 2.975, "share_of_its_oxygens_on_Si": 0.74, "share_of_its_oxygens_on_Hf": 0.29}, "Ta": {"effective_coordination_number": 4.71, "oxygen_bond_angstrom": 1.928, "share_of_its_oxygens_on_Si": 0.27, "share_of_its_oxygens_on_Hf": 0.64}}, "Si_O_Si_bridges": 43, "oxygens_on_one_Si": 10, "O_O_bonds": 0}, "structure_from_the_learned_potentials": {"cell_angstrom": [10.5, 10.5, 30.0], "elements": "O O O Si O O Si O O Si Si Si O O Si Si O Si O Si O Si Si Si O O Si O Si O O O Si Si O O Si O O Si O O Si O O O O O O O O O O Si O Si Si O O Si O O O O O O O O Si O O O O Hf Hf O O O O O O O O Hf Hf O O Hf O O O Hf O O O O Hf Hf O O O O Hf O Hf O O O Hf O Hf Hf O O O O O Hf Hf Hf O O O Hf Hf O O Hf O Hf O O O Hf O Hf O O O O Hf O Hf O Rb Rb O O O Ta O O Rb Ta O Rb Rb O Rb O", "tags": "0110111100111100010000100000110111010111101111010000110011100111100010102121122122212112121111111122221112222122121112211221221112222211211222111111111111111111", "positions_angstrom": [[9.99, 1.163, 5.669], [6.968, 1.082, 11.323], [4.601, 9.219, 13.598], [6.334, 0.602, 7.459], [10.498, 8.476, 9.554], [7.535, 7.403, 12.732], [8.264, 4.013, 12.287], [0.742, 9.805, 11.724], [8.33, 4.993, 8.161], [7.31, 4.896, 9.426], [0.227, 1.688, 9.584], [4.374, 8.778, 10.17], [6.646, 8.876, 10.689], [10.435, 2.954, 10.547], [10.016, 8.405, 8.05], [2.273, 7.023, 7.279], [2.165, 5.665, 6.381], [7.631, 7.718, 11.152], [5.89, 4.426, 8.745], [10.462, 2.546, 6.458], [2.137, 4.033, 8.45], [7.879, 7.685, 6.236], [4.094, 3.928, 17.61], [8.198, 4.75, 6.545], [9.816, 9.944, 7.549], [5.176, 10.099, 6.907], [4.969, 8.501, 7.129], [7.59, 0.715, 6.44], [6.941, 6.383, 13.82], [7.441, 6.419, 10.175], [8.616, 7.689, 7.673], [8.596, 2.799, 13.2], [0.194, 4.5, 10.891], [10.052, 9.557, 10.658], [2.608, 6.528, 8.804], [7.651, 3.935, 10.706], [9.007, 10.452, 6.224], [5.124, 5.015, 17.057], [1.867, 4.758, 11.009], [6.466, 10.492, 10.364], [2.935, 0.421, 12.438], [3.49, 7.952, 6.684], [4.23, 7.692, 13.052], [8.964, 8.663, 11.406], [9.69, 0.496, 10.008], [4.955, 1.357, 13.953], [8.546, 9.016, 5.472], [3.922, 2.468, 16.882], [6.987, 0.029, 8.824], [0.841, 7.789, 7.328], [8.214, 6.169, 5.702], [1.482, 3.083, 6.097], [4.523, 7.702, 11.413], [3.922, 0.195, 13.772], [6.249, 7.796, 6.391], [5.566, 3.624, 7.346], [1.812, 5.283, 9.435], [5.355, 6.726, 13.873], [1.71, 1.098, 10.046], [2.477, 4.132, 6.865], [10.492, 2.224, 8.041], [9.678, 4.958, 12.053], [4.824, 10.368, 10.3], [2.761, 9.153, 10.25], [2.809, 7.242, 13.516], [5.664, 2.043, 7.659], [4.088, 3.887, 6.718], [4.992, 8.235, 8.718], [2.152, 10.396, 11.11], [6.736, 4.058, 6.298], [0.173, 5.451, 9.537], [9.41, 3.754, 6.115], [3.471, 0.39, 22.514], [9.062, 0.425, 20.437], [2.058, 5.646, 22.999], [4.922, 2.07, 20.934], [2.534, 10.498, 18.396], [8.679, 2.148, 24.479], [8.681, 9.144, 24.48], [10.421, 3.954, 18.71], [0.943, 0.397, 22.714], [6.194, 3.898, 22.714], [0.621, 9.147, 24.526], [6.277, 5.512, 19.104], [9.975, 0.396, 24.106], [7.507, 3.759, 19.012], [10.215, 0.056, 18.534], [2.059, 9.146, 23.0], [2.314, 7.461, 18.907], [8.68, 5.648, 24.481], [10.099, 5.71, 20.458], [9.196, 3.807, 20.28], [4.726, 9.243, 20.434], [7.623, 0.556, 18.818], [7.467, 5.767, 20.844], [5.346, 7.394, 18.867], [1.042, 9.092, 19.273], [6.344, 2.132, 19.512], [8.722, 7.391, 22.522], [3.429, 9.144, 24.472], [8.723, 0.392, 22.523], [0.62, 2.147, 24.527], [0.842, 5.676, 18.752], [2.272, 9.286, 20.859], [8.846, 7.336, 20.349], [6.195, 0.399, 22.714], [3.469, 3.894, 22.516], [0.941, 3.896, 22.711], [4.722, 7.396, 24.101], [7.946, 6.509, 18.491], [7.311, 9.148, 23.007], [2.057, 2.148, 22.999], [7.487, 9.0, 20.529], [5.868, 2.147, 24.527], [2.262, 5.562, 20.8], [10.202, 7.629, 18.713], [7.64, 2.03, 20.964], [4.722, 0.396, 24.1], [9.975, 3.896, 24.105], [3.445, 3.921, 20.485], [2.38, 2.172, 20.773], [0.944, 7.396, 22.713], [6.196, 7.398, 22.716], [3.763, 7.376, 20.347], [4.722, 3.896, 24.1], [5.869, 5.646, 24.528], [7.8, 6.528, 15.212], [6.107, 9.301, 18.886], [9.76, 8.916, 16.161], [7.309, 2.148, 23.006], [3.427, 2.145, 24.47], [3.429, 5.648, 24.471], [0.622, 5.645, 24.526], [9.974, 7.396, 24.105], [10.09, 2.046, 20.551], [8.938, 7.132, 16.825], [3.471, 7.392, 22.514], [4.782, 5.593, 20.524], [0.051, 5.963, 16.842], [8.72, 3.895, 22.523], [7.31, 5.647, 23.008], [5.869, 9.149, 24.527], [3.623, 0.534, 20.446], [2.717, 4.477, 18.321], [7.652, 0.116, 13.608], [4.789, 2.761, 11.482], [3.051, 0.162, 15.27], [4.967, 9.622, 16.992], [7.146, 4.92, 13.13], [3.745, 0.478, 17.01], [7.583, 8.839, 17.463], [4.936, 3.59, 19.004], [0.24, 7.49, 13.487], [8.876, 10.255, 17.19], [8.54, 1.132, 16.108], [6.538, 3.083, 15.21], [3.621, 7.222, 16.216], [4.993, 0.735, 18.785], [10.265, 3.282, 15.763], [10.104, 9.147, 20.72]]}, "structure_after_r2SCAN": {"cell_angstrom": [10.5, 10.5, 30.0], "elements": "O O O Si O O Si O O Si Si Si O O Si Si O Si O Si O Si Si Si O O Si O Si O O O Si Si O O Si O O Si O O Si O O O O O O O O O O Si O Si Si O O Si O O O O O O O O Si O O O O Hf Hf O O O O O O O O Hf Hf O O Hf O O O Hf O O O O Hf Hf O O O O Hf O Hf O O O Hf O Hf Hf O O O O O Hf Hf Hf O O O Hf Hf O O Hf O Hf O O O Hf O Hf O O O O Hf O Hf O Rb Rb O O O Ta O O Rb Ta O Rb Rb O Rb O", "tags": "0110111100111100010000100000110111010111101111010000110011100111100010102121122122212112121111111122221112222122121112211221221112222211211222111111111111111111", "positions_angstrom": [[9.99, 1.163, 5.669], [6.607, 1.157, 11.315], [4.142, 8.844, 13.421], [6.334, 0.602, 7.459], [10.414, 8.454, 9.576], [7.234, 7.309, 12.697], [8.181, 3.872, 12.161], [0.659, 9.782, 11.725], [8.33, 4.993, 8.161], [7.31, 4.896, 9.426], [0.143, 1.65, 9.575], [4.221, 8.734, 10.069], [6.613, 8.939, 10.745], [10.398, 2.914, 10.545], [10.016, 8.405, 8.05], [2.273, 7.023, 7.279], [2.165, 5.665, 6.381], [7.515, 7.7, 11.154], [5.89, 4.426, 8.745], [10.462, 2.546, 6.458], [2.137, 4.033, 8.45], [7.879, 7.685, 6.236], [3.225, 3.524, 17.137], [8.198, 4.75, 6.545], [9.816, 9.944, 7.549], [5.176, 10.099, 6.907], [4.969, 8.501, 7.129], [7.59, 0.715, 6.44], [6.549, 6.108, 13.532], [7.369, 6.402, 10.17], [8.616, 7.689, 7.673], [8.473, 2.687, 13.12], [0.15, 4.466, 10.88], [9.947, 9.508, 10.697], [2.608, 6.528, 8.804], [7.736, 3.82, 10.546], [9.007, 10.452, 6.224], [4.243, 4.564, 16.488], [1.83, 4.683, 10.994], [6.322, 10.508, 10.32], [2.892, 0.399, 12.328], [3.49, 7.952, 6.684], [3.869, 7.36, 12.73], [8.893, 8.566, 11.465], [9.597, 0.46, 10.034], [4.387, 0.676, 14.772], [8.546, 9.016, 5.472], [2.812, 2.068, 16.516], [6.987, 0.029, 8.824], [0.841, 7.789, 7.328], [8.214, 6.169, 5.702], [1.482, 3.083, 6.097], [4.419, 7.557, 11.173], [3.413, -0.256, 13.814], [6.249, 7.796, 6.391], [5.566, 3.624, 7.346], [1.795, 5.276, 9.44], [4.954, 6.346, 13.489], [1.627, 1.049, 9.994], [2.477, 4.132, 6.865], [10.492, 2.224, 8.041], [9.588, 4.876, 12.023], [4.696, 10.303, 10.186], [2.622, 9.101, 10.179], [2.427, 6.821, 12.981], [5.664, 2.043, 7.659], [4.088, 3.887, 6.718], [4.992, 8.235, 8.718], [2.041, 10.349, 11.046], [6.736, 4.058, 6.298], [0.156, 5.447, 9.54], [9.41, 3.754, 6.115], [2.597, -0.019, 22.026], [8.267, 0.022, 20.003], [1.185, 5.237, 22.511], [4.112, 1.681, 20.421], [1.788, 10.105, 17.926], [7.805, 1.739, 23.99], [7.807, 8.735, 23.991], [9.642, 3.55, 18.314], [0.07, -0.012, 22.225], [5.321, 3.489, 22.226], [-0.252, 8.738, 24.037], [5.476, 5.124, 18.662], [9.101, -0.013, 23.618], [6.714, 3.372, 18.496], [9.489, -0.288, 18.167], [1.186, 8.737, 22.511], [1.549, 7.079, 18.456], [7.806, 5.239, 23.993], [9.242, 5.295, 20.076], [8.369, 3.396, 19.835], [3.935, 8.881, 19.905], [6.875, 0.173, 18.348], [6.597, 5.364, 20.374], [4.57, 6.984, 18.402], [0.27, 8.701, 18.831], [5.562, 1.75, 19.001], [7.849, 6.982, 22.033], [2.556, 8.735, 23.984], [7.849, -0.017, 22.034], [-0.253, 1.738, 24.038], [0.079, 5.262, 18.438], [1.488, 8.879, 20.392], [8.025, 6.95, 19.916], [5.322, -0.01, 22.225], [2.596, 3.485, 22.027], [0.068, 3.487, 22.223], [3.849, 6.987, 23.612], [7.166, 6.136, 18.069], [6.437, 8.739, 22.518], [1.184, 1.739, 22.51], [6.685, 8.612, 20.081], [4.995, 1.738, 24.039], [1.393, 5.119, 20.318], [9.44, 7.211, 18.348], [6.809, 1.647, 20.482], [3.848, -0.013, 23.611], [9.101, 3.487, 23.617], [2.641, 3.508, 19.995], [1.567, 1.76, 20.272], [0.07, 6.987, 22.224], [5.322, 6.989, 22.227], [2.988, 7.019, 19.869], [3.849, 3.487, 23.612], [4.996, 5.237, 24.04], [7.205, 6.082, 14.989], [5.319, 8.898, 18.337], [9.126, 8.567, 15.845], [6.436, 1.739, 22.517], [2.554, 1.736, 23.981], [2.556, 5.239, 23.982], [-0.251, 5.236, 24.037], [9.101, 6.987, 23.616], [9.27, 1.656, 20.175], [8.316, 6.759, 16.517], [2.598, 6.983, 22.026], [3.94, 5.192, 20.046], [-0.589, 5.587, 16.467], [7.846, 3.486, 22.034], [6.436, 5.238, 22.519], [4.995, 8.74, 24.038], [2.828, 0.156, 19.945], [1.91, 4.123, 17.928], [7.041, -0.269, 13.49], [4.412, 2.798, 11.384], [2.1, -0.504, 14.875], [4.14, 9.098, 16.602], [6.892, 4.734, 12.75], [3.0, 0.067, 16.529], [6.869, 8.492, 17.002], [4.14, 3.201, 18.494], [-0.043, 7.408, 13.588], [8.182, 9.923, 16.814], [7.983, 0.834, 15.749], [6.255, 2.918, 15.037], [2.869, 6.8, 15.795], [4.256, 0.375, 18.235], [10.185, 2.71, 15.511], [9.315, 8.747, 20.288]]}, "run_times": ["melt and quench of 2 cells with the learned potential PET-MAD, 64 runs (160 atoms): 2,483 to 6,581 s each on 4 vCPUs (AMD EPYC, Intel Xeon).", "r²SCAN relaxation, 122 runs (160 atoms): 119 to 1,539 s each on 16 vCPUs (AMD EPYC, Intel Xeon).", "HSE06 single point, 3 runs (160 atoms): 380 to 467 s each on 16 vCPUs (AMD EPYC)."]}